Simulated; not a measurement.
{"formula": "Ba2ZrS4", "space_group": "I4/mmm", "property": "relaxed structure and ground state", "method": {"name": "LDA", "program": "dft", "in_general": "The crystal is relaxed with density functional theory in a plane-wave PAW code, using LDA, the local density approximation, with spin. DFT starts from a learned potential's guess (PET-MAD or PET-OMat) where that lies near the starting structure, and from the starting structure too where the guess goes far. A few collinear magnetic orders are tried wherever a moment survives, and the relaxation keeps the starting symmetry unless such an order lowers it. All this is at 0 K, for perfectly ordered crystals, without zero-point energy, spin–orbit coupling, a Hubbard U or long-range dispersion forces.", "caveats": ["Its PAW files were made for PBE, and in tests two programs' LDA formation energies typically differed by 0.01 eV per atom, and by 0.02 in oxides."]}, "structure": {"cell": {"a": 4.883, "c": 15.436}, "sites": [["Ba", "4e", 0, 0, 0.3591], ["Zr", "2a", 0, 0, 0], ["S", "4c", 0, 0.5, 0], ["S", "4e", 0, 0, 0.1647]], "relaxed_in": "LDA", "starting_structure": "a calculated one from the Materials Project", "before_relaxation": {"space_group": "I4/mmm", "cell": {"a": 4.989, "c": 15.881}, "sites": [["Ba", "4e", 0, 0, 0.3582], ["Zr", "2a", 0, 0, 0], ["S", "4c", 0, 0.5, 0], ["S", "4e", 0, 0, 0.1627]]}}, "values": {"volume_Å3_per_atom": 26.29, "density_g_per_cm3": 4.46, "formation_energy_eV_per_atom": -2.017, "band_gap_eV": 0.39, "least_direct_gap_eV": 0.47, "magnetic_order": "none"}, "notes_on_the_results": {"notes": ["Relaxed Ba₂ZrS₄: space group I4/mmm, 7 atoms in the primitive cell, 26.29 Å³ per atom, 4.46 g/cm³", "Neighbours: Ba has 9 S (1 at 3.00, 4 at 3.27 and 4 at 3.47 Å). Zr has 6 S (4 at 2.44 and 2 at 2.54 Å) [ZrS₆ octahedron]. S1 has 2 Zr at 2.44 Å (180° apart) and 4 Ba at 3.27 Å. S2 has 1 Zr at 2.54 Å and 5 Ba (1 at 3.00 and 4 at 3.47 Å).", "Formation energy: −2.017 eV per atom, from bcc Ba (space group Im-3m), ω-Zr (space group P6/mmm; LDA puts this form 15 meV per atom lower than hcp Zr) and orthorhombic S₈ (space group Fddd).", "Magnetism: no moments survive from a start with parallel spins.", "Band gap (LDA): 0.39 eV, indirect, from the zone-boundary point k = (0.5, 0.5, 0) to Γ. The least direct gap is 0.47 eV, at Γ. Here k is in the reciprocal axes of the conventional cell."]}, "run_times": {"this_calculation": ["LDA single point, 3 runs (7 atoms): from 5 s (75 k-points, spin-polarised) to 6 s (256 k-points) on 4 vCPUs, summing to 16 s.", "LDA relaxation (7 atoms, 100 k-points, 5 steps): 10 s on 4 vCPUs (Intel Xeon).", "LDA single point with band energies, 2 runs (7 atoms, 147 k-points): 5 s (bands at 18 k-points) and 12 s (bands at 88 k-points) on 4 vCPUs.", "Together these used 2.9 vCPU-minutes."]}}